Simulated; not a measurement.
{"formula": "Cs2MnO4", "space_group": "Pnma", "property": "magnetic ground state among collinear orders", "method": {"name": "r²SCAN+U (U = 1.7 eV on Mn)", "program": "dft", "known_error": "On oxides and halides with a U in our tests, it told rightly whether a magnet has a net moment or is an antiferromagnet in 158 of 184, missed measured ordered moments by 0.3 μB on average, and gave an order to 10 of 11 that really have none."}, "notes": ["The moments are spins alone, and a site's is that within a sphere whose radius is about 0.4 of its atom's shortest bond.", "In our tests on oxides, the gap in r²SCAN with a U missed measured ones by 0.5 eV on average, and was about as often too wide as too narrow."], "caution": "Some of these results are doubtful; see the notes after them.", "values": {"magnetic_order": "ferromagnetic", "kind_of_order_is_decided_in_this_method": false, "net_moment_μB_per_formula_unit": 1.0, "magnetisation_T": 0.079, "site_moments_μB": {"Mn": 0.82}, "list_of_orders": [{"order": "spins opposed in half of the Mn–Mn pairs at 5.38 Å, all at 5.65 Å and all at 6.30 Å", "energy_meV_per_magnetic_atom": -0.1}, {"order": "parallel spins", "energy_meV_per_magnetic_atom": 0}, {"order": "spins opposed in half of the Mn–Mn pairs at 5.38 Å, half at 5.65 Å and all at 6.30 Å", "energy_meV_per_magnetic_atom": 0.0}, {"order": "spins opposed in half of the Mn–Mn pairs at 5.38 Å, none at 5.65 Å and all at 6.30 Å", "energy_meV_per_magnetic_atom": 0.2}, {"order": "spins opposed in all of the Mn–Mn pairs at 5.38 Å, half at 5.65 Å and none at 6.30 Å", "energy_meV_per_magnetic_atom": 0.4}]}, "structure": {"cell": {"a": 8.427, "b": 6.303, "c": 11.138}, "sites": [["Cs", "4c", 0.0145, 0.25, 0.1938], ["Cs", "4c", 0.3325, 0.25, 0.9099], ["Mn", "4c", 0.2642, 0.25, 0.5807], ["O", "4c", 0.2079, 0.25, 0.4392], ["O", "4c", 0.4583, 0.25, 0.5855], ["O", "8d", 0.1929, 0.0386, 0.6478]], "relaxed_in": "r²SCAN+U (U = 1.7 eV on Mn)", "starting_structure": "a measured one from the Crystallography Open Database"}, "ground_state": {"method": "r²SCAN+U", "program": "dft", "energy_above_hull_meV_per_atom": 0}, "notes_on_the_results": {"notes": ["By their coarse meshes of k-points, the list's energies can be several meV off.", "The lowest orders that were compared lie within 1 meV per magnetic atom of each other, so in this method the crystal would order only below about 10 K, if at all, unless other pairs of spins couple more strongly.", "The magnetic order is undecided, since the lowest states are too close to rank with confidence. One of them has opposed spins and no net moment, and the values are for another.", "No state is clearly lower than this one, of those found from 16 collinear starts. The list's distances and energies, per Mn, are from rougher runs with fewer k-points, on the structure relaxed from parallel spins. With the full k-points, and relaxed only where that promised a gain, the best other state lies 0.1 meV per Mn lower. That is so slight that parallel spins are shown by convention. The gap depends on the order: in r²SCAN+U and on the same k-points, another state, with opposed spins and no net moment, has a gap that is 0.20 eV wider. The list leaves out further states, from +0.3 up.", "The electrons with a U may settle in several states, and this is the lowest that a search found in this cell."]}}